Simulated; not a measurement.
{"formula": "Mg5RhPt4", "space_group": "P4/mmm", "property": "electric field gradients and quadrupole couplings", "method": {"name": "r²SCAN", "program": "dft", "known_error": "These runs use's own PAW data, which differ from the ground state's."}, "notes": ["The gradients are for atoms at rest. Vzz is the tensor's principal value of largest size. A coupling is the size of eQVzz/h, for the isotope's tabulated quadrupole moment Q (Stone, IAEA, INDC(NDS)-0833, 2021). A site's number counts its element's sites in the structure's order.", "Spin–orbit coupling is left out, which can move the gradients at and beside Pt. In our tests it moved some heavy elements' by next to nothing, and Bi's in Bi₂Se₃ by over half."], "caution": "Some of these results are doubtful; see the notes after them.", "structure": {"cell": {"a": 3.156, "c": 15.314}, "sites": [["Mg", "1a", 0, 0, 0], ["Mg", "2g", 0, 0, 0.2016], ["Mg", "2g", 0, 0, 0.4039], ["Rh", "1d", 0.5, 0.5, 0.5], ["Pt", "2h", 0.5, 0.5, 0.1005], ["Pt", "2h", 0.5, 0.5, 0.3017]], "relaxed_in": "r²SCAN", "starting_structure": "a calculated one from the Alexandria database"}, "values": {"sites": {"Mg1": {"Vzz_1e21_V_per_m2": 0.23, "asymmetry": 0.0, "isotope": "25Mg", "quadrupole_coupling_size_MHz": 1.09, "highest_NQR_line_MHz": 0.328}, "Mg2": {"Vzz_1e21_V_per_m2": 0.25, "asymmetry": 0.0, "isotope": "25Mg", "quadrupole_coupling_size_MHz": 1.21, "highest_NQR_line_MHz": 0.363}, "Mg3": {"Vzz_1e21_V_per_m2": 0.14, "asymmetry": 0.0, "isotope": "25Mg", "quadrupole_coupling_size_MHz": 0.677, "highest_NQR_line_MHz": 0.203}, "Rh": {"Vzz_1e21_V_per_m2": 0.89, "asymmetry": 0.0}, "Pt1": {"Vzz_1e21_V_per_m2": -5.97, "asymmetry": 0.0, "Vzz_axis": "along c"}, "Pt2": {"Vzz_1e21_V_per_m2": -8.63, "asymmetry": 0.0, "Vzz_axis": "along c"}}}, "ground_state": {"method": "r²SCAN", "program": "dft", "energy_above_hull_meV_per_atom": 25, "magnetic_order": "none"}, "notes_on_the_results": {"notes": ["By Löwdin's projections in the DFT code, Pt1's d orbitals hold 9.43 electrons, and dxy + dx²−y² − (dxz + dyz)/2 − dz² is +0.02, with z along the axis of Vzz; Pt2's d orbitals hold 9.42 electrons, and dxy + dx²−y² − (dxz + dyz)/2 − dz² is +0.01, with z along the axis of Vzz. These counts move charge from anions to cations, so they compare only between sites with like neighbours, and to about 0.03 electron. A positive imbalance makes Vzz more positive, but uneven p orbitals, which aren't counted, often outweigh it.", "The gradient at Pt1 and Pt2 is what is left of large parts that cancel.", "At Mg1, Mg2, Mg3 and Rh, a coarser mesh of k-points may change the gradient by up to a quarter, or by 0.04 × 10²¹ V/m² where it is small.", "We haven't compared a gradient at Pt1 and Pt2 with measurement, so the known error doesn't cover it."]}, "run_times": {"this_property": ["r²SCAN single point with electric field gradients (10 atoms, 2,592 k-points): 1.7 min on 4 vCPUs (Intel Xeon).", "r²SCAN single point with electric field gradients on a coarser k-mesh as a check (10 atoms, 1,176 k-points): 36 s on 4 vCPUs (Intel Xeon).", "r²SCAN single point (10 atoms, 576 k-points): 30 s on 4 vCPUs (AMD EPYC).", "Together these used 11 vCPU-minutes."]}}